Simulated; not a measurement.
{"formula": "V5Cr5P6", "space_group": "Amm2", "property": "plasma frequency and Fermi velocity", "method": {"name": "r²SCAN", "program": "The DFT code and BoltzTraP2 26.3.1", "known_error": "In our tests on 28 metals, its plasma frequencies missed the measured ones by 13% in the median and were mostly too high, most of all in the magnets Fe and FeSn, at 1.7 and 2.6 times the measured."}, "notes": ["BoltzTraP2 interpolated the bands from 469 irreducible k-points. The sums over the Fermi surface are at 300 K, without spin–orbit coupling. The plasma frequency is Drude's, unscreened. All electrons are taken to have one mean free path λ, which isn't calculated. Correlations that make electrons heavier are left out.", "These are the figures of the magnetic order that is given, and can change much with that order.", "The remaining notes are on the crystal's structure and ground state.", "r²SCAN puts the magnetic metals Cr, Fe and Co too low in energy beside many of their compounds, so one that has been made can seem unstable, most of all where that element is among its competing phases.", "r²SCAN can give a metal moments that are too large, or that the real one lacks, and can choose the wrong order."], "caution": "The crystal's structure or ground state is in some doubt; see the notes after the results.", "values": {"plasma_frequency_eV": 2.7, "rms_fermi_velocity_1e5_m_per_s": 2.36, "resistivity_times_mean_free_path_1e-16_ohm_m2": 17.5, "lowest_plasma_frequency_eV": 2.17, "highest_plasma_frequency_eV": 3.41, "resistivity_times_mean_free_path_along_best_axis_1e-16_ohm_m2": 11.1, "resistivity_times_mean_free_path_along_worst_axis_1e-16_ohm_m2": 26.4, "spin_polarisation_of_current_percent": -32}, "structure": {"cell": {"a": 4.796, "b": 11.786, "c": 6.801}, "sites": [["V", "2a", 0, 0, 0], ["V", "4d", 0, 0.127, 0.3831], ["V", "4e", 0.5, 0.1266, 0.1309], ["Cr", "2b", 0.5, 0, 0.511], ["Cr", "8f", 0.2509, 0.1662, 0.7546], ["P", "2a", 0, 0, 0.6445], ["P", "2b", 0.5, 0, 0.8678], ["P", "4d", 0, 0.1947, 0.0605], ["P", "4e", 0.5, 0.1947, 0.4512]], "relaxed_in": "r²SCAN", "starting_structure": "a calculated one from the Alexandria database"}, "ground_state": {"method": "r²SCAN", "program": "dft", "energy_above_hull_meV_per_atom": 94, "magnetic_order": "ferromagnetic", "kind_of_order_is_decided_in_this_method": false}, "notes_on_the_results": {"notes": ["The plasma frequency is 3.41 eV along a, 2.35 along c and 2.17 along b, with a root mean square of 2.70.", "The resistivity times λ is 11.1 × 10⁻¹⁶ Ω m² along a, 22.9 along c and 26.4 along b, with a harmonic mean of 17.5.", "The mean plasma frequency is 1.58 eV for the majority spin and 2.19 eV for the minority spin, which add in squares. In these sums the two spins have 0.33 and 0.27 states per eV and atom, with root-mean-square velocities of 1.86 and 2.85 × 10⁵ m/s. With one relaxation time, the current's spin polarisation is 32%, in favour of the minority spin.", "The remaining notes are on the crystal's structure and ground state.", "The magnetic order is undecided, since the lowest states are too close to rank with confidence."]}, "run_times": {"this_property": ["r²SCAN single point with band energies, 5 runs (16 atoms, 480 k-points, spin-polarised): from 45 s (bands at 195 k-points) to 2.2 min (bands at 469 k-points) on 16 vCPUs, summing to 8.4 min.", "BoltzTraP2, band interpolation and Boltzmann transport, 3 runs (16 atoms, 21 bands): from 6 s (195 irreducible k-points) to 8 s (469 irreducible k-points) on 4 vCPUs (Intel Xeon), summing to 22 s.", "Together these used 2.3 vCPU-hours."]}}